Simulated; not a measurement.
{"formula": "BaCdSbH", "space_group": "P4/nmm", "property": "effective masses", "method": {"name": "r²SCAN+rVV10 without spin–orbit coupling or phonons, as the bare bands' conductivity masses, averaged over each edge's carriers at 300 K", "program": "The DFT code and BoltzTraP2 26.3.1"}, "notes": ["A carrier's mass is the harmonic mean over directions.", "The distance to the next band is the least at one k-point, among the states within 0.1 eV of the edge.", "Spin–orbit coupling on its heavy atoms can change the masses markedly.", "The remaining notes are on the crystal's structure and ground state.", "With spin–orbit coupling a gap in r²SCAN+rVV10 is usually too narrow, so it needn't be nearer the real one than the gap without."], "caution": "Some of these results are doubtful; see the notes after them.", "structure": {"origin_choice": 2, "cell": {"a": 4.66, "c": 9.205}, "sites": [["Ba", "2c", 0.25, 0.25, 0.3601], ["Cd", "2a", 0.75, 0.25, 0], ["Sb", "2c", 0.25, 0.25, 0.8052], ["H", "2b", 0.75, 0.25, 0.5]], "relaxed_in": "r²SCAN+rVV10", "starting_structure": "a calculated one, made by putting other elements into a structure from the Materials Project or the Crystallography Open Database and relaxing it with the learned potential PET-OMat"}, "values": {"electron_mass_mₑ": 0.19, "electron_masses_by_direction_mₑ": {"in the ab plane": 0.14, "along c": 1.0}, "electron_density_of_states_mass_mₑ": 0.26, "effective_density_of_conduction_states_at_300_K_per_cm3": 3.3e+18, "conduction_bottom_at": "Z", "distance_to_the_next_conduction_band_eV": 1.53, "hole_mass_mₑ": 0.33, "hole_masses_by_direction_mₑ": {"in the ab plane": 0.68, "along c": 0.16}, "hole_density_of_states_mass_mₑ": 0.4, "effective_density_of_valence_states_at_300_K_per_cm3": 6.3e+18, "valence_top_at": "Z", "distance_to_the_next_valence_band_eV": 0.14}, "ground_state": {"method": "r²SCAN+rVV10", "program": "dft", "energy_above_hull_meV_per_atom": 45, "magnetic_order": "none"}, "notes_on_the_results": {"notes": ["Spin–orbit coupling may invert these bands, which would make these masses false.", "The gap of these bands, 0.10 eV, is well under HSE06's with spin–orbit coupling, 0.23, so a light band's mass is probably too light.", "The remaining notes are on the crystal's structure and ground state.", "The crystal lies 45 meV per atom above another structure of this formula, one from our own calculations in space group P3m1.", "In r²SCAN+rVV10, a gap as narrow as this crystal's is often half the real one, or less."], "on_the_method": {"known_error": "These bands' gap is far from HSE06's, which our tests don't cover, and a light band's mass can then be off by a factor of two or more."}}, "run_times": {"this_property": ["r²SCAN+rVV10 single point with band energies (8 atoms, 128 k-points, bands at 40 k-points): 13 s on 4 vCPUs (Intel Xeon).", "r²SCAN+rVV10 single point with band energies, 5 runs (8 atoms, 128 k-points): from 5 s (bands at 91 k-points) to 10 s (bands at 320 k-points) on 16 vCPUs (AMD EPYC), summing to 36 s.", "BoltzTraP2, band interpolation and Boltzmann transport (8 atoms, 4 bands, 442 irreducible k-points): 14 s on 4 vCPUs (AMD EPYC).", "Together these used 11 vCPU-minutes."]}}